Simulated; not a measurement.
{"fragment": "Rh(CO)4", "formula": "RhC4O4", "covered_by": "CO*, 4 in the cell, or 4.0 a nm²", "face": "Rh(111)", "about": "Part of a network of reactions for the thermal atomic layer deposition of Rh on itself. The slab was cut from the crystal at rev-vdW-DF2's lattice (a = 3.811 Å), and is 6.6 Å thick, with its lowest 50% of atoms held. In rev-vdW-DF2's tests of this slab with Cl, CO and an adatom, a finer k-mesh than the energies' moved an energy of adsorption by up to 0.01 eV (0.6%), a wider cell (where the site was the same) by 0.04 eV (2.1%), and more held layers by 0.06 eV (3.0%), where the percentages are of those energies' mean size. The clean slab has no moment in rev-vdW-DF2, but r²SCAN+rVV10 has a magnetic state that is 3 meV an atom lower, which isn't used.", "method": "Plane-wave PAW DFT in our DFT code. rev-vdW-DF2 made the structures and vibrations, from starts that learned potentials proposed, and r²SCAN+rVV10, optB88-vdW and RPBE are single points on those structures. optB88-vdW is close kin to rev-vdW-DF2, so their agreement shows little. RPBE has no dispersion, so it binds large fragments too weakly, to the slab and to each other. A star marks what is adsorbed. Energies are electronic, with no zero-point energy unless they say so. PET-MAD ran with D3 dispersion. The slab is Rh64, with its lowest 32 atoms held, in a cell of 1.01 nm² by 25 Å, with a dipole correction. Its k-mesh is 2×2 shifted for structures and 3×3 shifted for energies, which are extrapolated from a Gaussian smearing of 0.2 eV. Each energy had a search for lower electronic states. rev-vdW-DF2's also tested for a magnet, and the other methods have spin only where it found one. In a bond or a structure the slab's atoms are marked (s) and the layer's (l), and z is from the slab's highest atom under the layer alone. Atoms count as bonded within 1.22 times the sum of their covalent radii plus 0.1 Å, and hollows of different stacking aren't told apart. Wavenumbers are with the slab held still, so by the reduced mass the stretch of a bond to one of its atoms is too low, by up to about half where that atom is much the lighter. The layer is held still too, so the stretch of a heavy atom's bond to one of its light atoms can be several times too low. The layer's copies are spectators, and whatever the equation names is added to them. Every structure has that same count, which stay whole on the slab but are arranged anew, and its energy is taken against the layer alone, as its own search arranged it, which needn't be the lowest way. What is added can squeeze the spectators into the rest of a small cell, which can cost more than on a wide face at this coverage. Only a metal atom that is added, bare or in a complex, may bond to spectators, and not if one of its ligands is their like. Any other bond to one counts as another species, and so as another step. Whether such a layer would form, or last at a process's temperature, isn't tested here.", "the_layer_alone_in_rev-vdW-DF2": {"copies_by_their_bonds": {"C to 3 Rh": 4}}, "known_errors": ["Against 9 binding energies of H, O and small molecules on Ru, Rh and Ir, derived from measurements, the mean absolute error was 0.33 eV (29% of the mean size) in rev-vdW-DF2, 0.49 (43%) in r²SCAN+rVV10, 0.33 (29%) in optB88-vdW and 0.29 (25%) in RPBE. In rev-vdW-DF2, all of them were too strong. RPBE's error is mostly that of NH₃ and two alkanes, which it binds too weakly or not at all. In rev-vdW-DF2, 7 differences between them of over 0.2 eV (0.61 on average) were 25% off, and 100% had the right sign. So rev-vdW-DF2 missed our pass mark (0.2 eV and 25%, with differences under 50% off and 85% right in sign). Trends between faces are barely tested. No measured case had a halogen, a precursor or a large ligand, or was on Mo or a compound.", "In all 26 whole reactions that were checked against tabulated enthalpies (of metal halides, carbonyls and RuO₄), all four methods put the way from the gaseous precursor to the film too far uphill, by a mean 1.6 to 1.9 eV a molecule (47% to 57% of the mean size). Their spread doesn't show this error, and how it's shared among the steps is unknown.", "That check is of clean faces. Among spectators only two values were checked, water's binding among O on Ru and CO's barrier to burning among O on Rh (with 0.44 of a layer, against the measured 0.5), and the mean absolute error was 0.18 eV (20% of the mean size) in rev-vdW-DF2, 0.33 (37%) in r²SCAN+rVV10, 0.18 (21%) in optB88-vdW and 0.27 (30%) in RPBE. These are too few for a pass.", "A lower arrangement may exist. A fragment that is no step's reactant has seldom had such a start.", "Of 161 random states and tops on covered faces, a search twice as long from another seed found one lower by over 0.1 eV for 29 (18%), by 1.12 eV at most, and only a higher one for 25. It found one for 1 of the 2 that had none.", "In 14 random cases with no spin in the narrower cells, VASP's r²SCAN+rVV10 gave the saddles' heights over their two ends within 0.008 eV of this program's on average (1.0% of their mean size), and 0.04 eV at worst."], "search": "The learned potential PET-MAD relaxed 56 starts, and then 32 changes to the lowest. Some were set aside, as it broke up (15 starts). Another learned potential relaxed the lowest again. DFT relaxed 4 of the proposed structures.", "reaction": "Rh(solid) + 4 CH4(g) + 4 H2O(g) → Rh(CO)4* + 12 H2(g)", "its_energy_eV": {"covered": {"rev-vdW-DF2": 4.78, "r²SCAN+rVV10": 5.31, "optB88-vdW": 4.42, "RPBE": 6.61, "range": "2.19 eV, 41% of their mean size (0.89 eV without RPBE)", "signs": "agree"}, "clean": {"r²SCAN+rVV10": 5.14, "optB88-vdW": 4.33, "RPBE": 6.23}}, "rise_from_the_clean_face_eV": {"r²SCAN+rVV10": 0.17, "optB88-vdW": 0.09, "RPBE": 0.39, "signs": "agree"}, "in_rev-vdW-DF2": {"bonded": "Rh to 3 Rh; C to 3 Rh; C to 1 Rh (×2)", "bonded_on_the_clean_face": "Rh to 3 Rh; C to 3 Rh; C to 1 Rh (×2)", "bonds_to_the_slab_Å": {"Rh1–Rh(s)": [2.72, 2.8, 2.86], "C2–Rh(s)": [2.04, 2.05, 2.06], "C6–Rh(s)": [1.98], "C8–Rh(s)": [2.01]}, "own_bonds_Å": {"Rh1–O3": 2.32, "C2–O3": 1.22, "Rh1–C4": 1.92, "C4–O5": 1.14, "Rh1–C6": 2.05, "C6–O7": 1.18, "Rh1–C8": 1.97, "C8–O9": 1.18}, "bader_charge_e": -0.32, "bader_charges_e": {"Rh1": 0.54, "C2": 0.63, "O3": -1.05, "C4": 1.04, "O5": -1.06, "C6": 0.88, "O7": -1.06, "C8": 0.83, "O9": -1.07}, "work_function_eV": {"the_layer_alone": 6.57, "with_it": 6.47}, "wavenumbers_cm-1": "43 53 62 67 82 102 133 181 214 227 242 345 353 368 378 396 402 402 424 441 449 468 562 1546 1761 1822 2061", "to_the_nearest_spectators_Å": ["C2–C(l) 2.97", "O9–O(l) 3.33", "O7–O(l) 3.77"], "structure_Å": "Rh1 0.00 0.00 2.33; C2 1.08 -2.31 1.34; O3 0.90 -2.12 2.54; C4 -0.02 0.23 4.24; O5 -0.05 0.40 5.37; C6 -1.91 -0.69 2.05; O7 -2.75 -0.90 2.84; C8 -0.50 1.88 2.01; O9 -0.84 2.84 2.61; Rh(s) -1.61 -0.78 0.10; Rh(s) 1.12 -0.76 -0.03; Rh(s) -0.22 1.58 0.04; Rh(s) -0.20 -3.13 -0.02; Rh(s) 2.48 -3.13 0.12; C(l) 3.91 -3.19 1.57; O(l) -4.14 2.39 2.59; O(l) -2.94 -4.65 2.54"}, "notes_on_the_results": {"doubts": ["Rh(CO)4* has a ligand that touches its Rh only by another atom than the usual C, which is 2.73 Å away.", "Rh(CO)4* on the clean face has a ligand that touches its Rh only by another atom than the usual C, which is 2.77 Å away."]}, "run_times": ["a search for a fragment's layers with the learned potential PET-MAD (104 atoms): 1,546 s on 16 vCPUs (AMD EPYC).", "anneals by molecular dynamics, and relaxations with a learned potential, and not DFT (72 atoms): 79 s on one shared H100.", "relaxations with a learned potential, and not DFT, 2 runs (72 to 81 atoms): 1 to 2 s each on one shared H100.", "rev-vdW-DF2 relaxation of a slab in our DFT code, 8 runs (72 to 81 atoms): 45 to 724 s each on 16 vCPUs (AMD EPYC, Intel Xeon).", "rev-vdW-DF2 single point on a slab in our DFT code, with a search for lower electronic states, 3 runs (72 to 81 atoms): 24 to 345 s each on 16 vCPUs (AMD EPYC).", "a search for a fragment's poses with the learned potential PET-MAD (73 atoms): 843 s on 16 vCPUs (AMD EPYC).", "a search for a fragment's poses among spectators with the learned potential PET-MAD (81 atoms): 513 s on 16 vCPUs (Intel Xeon).", "r²SCAN+rVV10 single point on a slab in our DFT code, with a search for lower electronic states, 2 runs (72 to 81 atoms): 125 to 129 s each on 16 vCPUs (AMD EPYC).", "optB88-vdW single point on a slab in our DFT code, with a search for lower electronic states, 2 runs (72 to 81 atoms): 48 to 79 s each on 16 vCPUs (AMD EPYC, Intel Xeon).", "RPBE single point on a slab in our DFT code, with a search for lower electronic states, 2 runs (72 to 81 atoms): 35 to 36 s each on 16 vCPUs (AMD EPYC).", "rev-vdW-DF2 force constants of an adsorbate by finite differences in our DFT code, 2 runs (81 atoms): 442 to 792 s each on 16 vCPUs (AMD EPYC, Intel Xeon)."]}